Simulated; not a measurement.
{"formula": "C15H16O3S", "space_group": "Pc", "property": "spin–orbit splittings at the band edges", "method": {"name": "r²SCAN with spin–orbit coupling", "program": "dft", "known_error": "In our tests on 11 semiconductors with no atom heavier than tellurium, r²SCAN's split-off energies were typically 5% under the measured ones (in Carrier and Wei, arXiv:cond-mat/0403409), while its gaps are usually too narrow, and its spin splittings have had only one test against measurement (Sakano et al., arXiv:1205.3005)."}, "notes": ["The bands, and so the gap, were made self-consistent with spin–orbit coupling, with no atom moved.", "Coordinates of k are in the reciprocal axes of the conventional cell.", "The remaining notes are on the crystal's structure and ground state.", "In a crystal of molecules, the gap in r²SCAN+rVV10 was typically 35 to 45% narrower than by G₀W₀ in our tests."], "values": {"r²SCAN_gap_without_the_coupling_eV": 3.35, "r²SCAN_gap_with_the_coupling_eV": 3.35, "valence_top_at": "zone-boundary point k = (0.5, 0, 0)", "conduction_bottom_at": "zone-boundary point k = (0.5, 0, 0)", "valence_spin_splitting_meV": 0, "valence_spin_splitting_coefficient_α_eV_Å": "under 0.05", "conduction_spin_splitting_meV": 0, "conduction_spin_splitting_coefficient_α_eV_Å": "under 0.05"}, "structure": {"cell": {"a": 15.254, "b": 5.391, "c": 7.923, "beta": 106.04}, "sites": [["C", "2a", 0, 0.0138, 0], ["C", "2a", 0.0908, 0.4873, 0.729], ["C", "2a", 0.228, 0.2787, 0.301], ["C", "2a", 0.2698, 0.4471, 0.2144], ["C", "2a", 0.2758, 0.071, 0.3836], ["C", "2a", 0.3598, 0.4079, 0.2132], ["C", "2a", 0.3648, 0.0332, 0.3792], ["C", "2a", 0.4083, 0.2014, 0.2949], ["C", "2a", 0.5062, 0.1659, 0.3023], ["C", "2a", 0.6851, 0.2759, 0.4687], ["C", "2a", 0.7236, 0.4543, 0.3841], ["C", "2a", 0.7342, 0.0668, 0.5416], ["C", "2a", 0.8109, 0.4207, 0.3688], ["C", "2a", 0.8226, 0.0333, 0.5287], ["C", "2a", 0.8609, 0.2107, 0.4419], ["H", "2a", 0.0071, 0.0234, 0.1408], ["H", "2a", 0.0227, 0.4945, 0.2466], ["H", "2a", 0.0666, 0.0137, 0.478], ["H", "2a", 0.0863, 0.4834, 0.5889], ["H", "2a", 0.1225, 0.3146, 0.789], ["H", "2a", 0.2343, 0.39, 0.6505], ["H", "2a", 0.2433, 0.0577, 0.9527], ["H", "2a", 0.3924, 0.4586, 0.6474], ["H", "2a", 0.4015, 0.13, 0.941], ["H", "2a", 0.525, 0.2467, 0.1905], ["H", "2a", 0.5276, 0.0281, 0.8214], ["H", "2a", 0.6849, 0.3803, 0.8337], ["H", "2a", 0.704, 0.0714, 0.1083], ["H", "2a", 0.8412, 0.4442, 0.8002], ["H", "2a", 0.8602, 0.1302, 0.0858], ["H", "2a", 0.9694, 0.1865, 0.9381], ["O", "2a", 0.1407, 0.303, 0.3129], ["O", "2a", 0.5554, 0.3984, 0.9614], ["O", "2a", 0.9465, 0.1947, 0.4223], ["S", "2a", 0.5745, 0.3306, 0.4972]], "relaxed_in": "r²SCAN+rVV10", "starting_structure": "a measured one from the Crystallography Open Database"}, "ground_state": {"method": "r²SCAN+rVV10", "program": "dft", "energy_above_hull_meV_per_atom": 208, "magnetic_order": "none"}, "notes_on_the_results": {"notes": ["Without the coupling, neither edge is a threefold level that lies clear of the other bands, so no split-off energy is given.", "Spins at the valence edge: the band's two branches lie within 1 meV of each other. Near the zone-boundary point k = (0.5, 0, 0) they have no splitting that is linear in k, or one with a coefficient under 0.05 eV Å.", "Spins at the conduction edge: the band's two branches lie within 1 meV of each other. Near the zone-boundary point k = (0.5, 0, 0) they have no splitting that is linear in k, or one with a coefficient under 0.05 eV Å.", "The remaining notes are on the crystal's structure and ground state.", "Its volume ends 5% smaller than in the measured structure from which it began. The calculation leaves out thermal and zero-point expansion."]}, "run_times": {"this_property": ["r²SCAN single point, 2 runs (70 atoms): 15 s (18 k-points) and 32 s (72 k-points) on 16 vCPUs (Intel Xeon).", "r²SCAN single point with band energies, 2 runs (70 atoms, 18 k-points): 29 s (bands at 5 k-points) and 46 s (bands at 58 k-points) on 16 vCPUs (Intel Xeon).", "r²SCAN+SOC single point with band energies (70 atoms, 18 k-points, with a search for the band edges over many further k-points): 2.7 min on 16 vCPUs (Intel Xeon).", "Together these used 76 vCPU-minutes."]}}